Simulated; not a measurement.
{"formula": "Dy5Ir4Si10", "space_group": "P4/mbm", "property": "relaxed structure and formation energy", "method": {"name": "r²SCAN", "program": "our DFT code", "known_error": "On compounds of trivalent lanthanides with 4f in the core in our tests, it missed measured volumes by 1.5% and five formation enthalpies by 0.1 eV per atom on average. Its competing phases and elements may have used any of our builds. Put on one zero, their energies agreed within 0.13 meV per atom in nine of ten, but about one magnetic run in fifty ended in another state."}, "notes": ["A learned potential took the relaxation's first steps, and DFT finished it. No distortion of lower symmetry was looked for, except any that an order of spins or orbitals brings, so the crystal may be unstable against one.", "The values with spin–orbit coupling rest on a further run, with no atom moved. All the others leave it out. The coupling's change in the states at the Fermi level is from a coarse mesh of k-points, which in our tests left it up to 0.06 per eV per atom off.", "The hull is built from a list of measured and predicted phases of these elements, in the same method. Most of those were relaxed by a learned potential and then loosely by DFT, which in a few left the potential's cell as it was.", "The states at the Fermi level are averaged over about 0.1 eV.", "A label such as Dy1 counts that element's sites, in the structure's order.", "The formation energy is relative to hcp Dy (taken without spin, though weak 5d moments would lower that metal by about 20 meV per atom in r²SCAN with 4f frozen), fcc Ir and diamond Si.", "Our list of phases has no other structure of this formula, so none was compared.", "Dy is calculated as trivalent, with its 4f electrons held in the core, so their moment and levels are left out. Its PAW file is pslibrary's, regenerated with an added f projector that was set by agreement with VASP.", "Holding 4f in the core leaves false steps in formation energy from one lanthanide to the next. The energy above the hull mostly cancels these steps. A frozen 4f shell overstates the lanthanides' contraction.", "Its values with spin–orbit coupling are our DFT code's without it, plus the changes that VASP finds in r²SCAN, since our DFT code can't add it with our PAW files that hold 4f electrons in the core."], "values": {"formation_energy_eV_per_atom": -0.957, "energy_above_hull_meV_per_atom": 30, "band_gap_eV": 0.0, "states_at_fermi_level_per_eV_per_atom": 0.35, "unenhanced_sommerfeld_coefficient_mJ_per_K2_per_mol_of_atoms": 0.82, "density_g_per_cm3": 9.17, "volume_Å3_per_atom": 17.75, "magnetic_order_without_4f_moments": "none", "formation_energy_with_spin_orbit_eV_per_atom": -0.949, "band_gap_with_spin_orbit_eV": 0.0, "states_at_fermi_level_with_spin_orbit_per_eV_per_atom": 0.37, "dimensions_of_bonding": 3, "is_polar": false, "nearest_neighbours_Å": {"Si–Si": 2.37, "Ir–Si": 2.38, "Dy–Si": 2.88}, "neighbours": {"Dy1": "12 Si (8 at 2.91 and 4 at 3.27 Å) and 4 Ir at 3.09 Å", "Dy2": "10 Si (4 at 3.17, 4 at 3.21 and 2 at 3.22 Å), 4 Ir at 3.25 Å and 3 Dy (2 at 3.73 and 1 at 3.75 Å)", "Dy3": "8 Si (2 at 2.88, 4 at 2.96 and 2 at 3.03 Å), 4 Ir at 3.06 Å and 3 Dy (2 at 3.73 and 1 at 3.75 Å)", "Ir": "5 Si at 2.38 to 2.50 Å and 5 Dy (2 at 3.06, 1 at 3.09 and 2 at 3.25 Å)", "Si1": "1 Si at 2.37 Å, 2 Ir at 2.45 Å and 6 Dy (2 at 2.88 and 4 at 3.17 Å)", "Si2": "2 Ir at 2.38 and 2.50 Å, 1 Si at 2.40 Å and 5 Dy (2 at 2.96, 2 at 3.21 and 1 at 3.27 Å) [2 more Si at 3.03 Å]", "Si3": "2 Ir at 2.40 Å (125° apart), 4 Si (2 at 2.81 and 2 at 3.03 Å) and 4 Dy (2 at 2.91, 1 at 3.03 and 1 at 3.22 Å)"}, "lowest_mixture_of_other_formulas": [{"formula": "Dy2IrSi3", "space_group": "P6_3/mmc", "share_of_atoms": 0.474, "formation_energy_eV_per_atom": -1.019, "structure_is_by_analogy": true}, {"formula": "DyIrSi3", "space_group": "P-6m2", "share_of_atoms": 0.263, "formation_energy_eV_per_atom": -0.86, "structure_is_from": "our own calculations"}, {"formula": "Dy2Ir3Si5", "space_group": "Ibam", "share_of_atoms": 0.263, "formation_energy_eV_per_atom": -1.058, "structure_is_by_analogy": true}], "energy_above_that_mixture_meV_per_atom": 30}, "structure": {"cell": {"a": 12.591, "c": 4.254}, "sites": [["Dy", "2a", 0, 0, 0], ["Dy", "4h", 0.1144, 0.6144, 0.5], ["Dy", "4h", 0.3248, 0.8248, 0.5], ["Ir", "8i", 0.0201, 0.2445, 0], ["Si", "4g", 0.4334, 0.9334, 0], ["Si", "8i", 0.1638, 0.7985, 0], ["Si", "8j", 0.0017, 0.1576, 0.5]], "relaxed_in": "r²SCAN", "before_relaxation": {"source": "a calculated one from the Materials Project", "space_group": "P4/mbm", "cell": {"a": 12.629, "c": 4.274}, "sites": [["Dy", "2a", 0, 0, 0], ["Dy", "4h", 0.1163, 0.6163, 0.5], ["Dy", "4h", 0.3242, 0.8242, 0.5], ["Ir", "8i", 0.0204, 0.2455, 0], ["Si", "4g", 0.4344, 0.9344, 0], ["Si", "8i", 0.1635, 0.7993, 0], ["Si", "8j", 0.0033, 0.157, 0.5]]}}, "notes_on_the_results": {"notes": ["The relaxed crystal is itself among the listed phases, one from the Materials Project, and the Materials Project or the COD lists a sample in its space group.", "No lower state came from starting with parallel or opposed spins."]}, "run_times": {"relaxation_and_ground_state": ["The learned potential PET-OMat, first guess at the structure, which DFT may not use (38 atoms): 12 s on 4 vCPUs (Intel Xeon).", "Our DFT code, r²SCAN single point (38 atoms, 16 k-points, spin-polarised): 49 s on 4 vCPUs (AMD EPYC).", "Our DFT code, r²SCAN single point, 10 runs: from 9 s (38 atoms, 72 k-points, light settings) to 42 s (76 atoms, 36 k-points, spin-polarised, light settings) on 16 vCPUs (AMD EPYC), summing to 4.1 min.", "Our DFT code, r²SCAN relaxation (38 atoms, 81 k-points, 5 steps): 20 s on 16 vCPUs (AMD EPYC).", "Our DFT code, r²SCAN single point with band energies (38 atoms, 80 k-points, bands at 63 k-points): 44 s on 16 vCPUs (AMD EPYC)."]}}